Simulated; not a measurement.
{"formula": "SrCaS2", "space_group": "P4/mmm", "property": "band gap under pressure", "method": {"name": "r²SCAN+rVV10, from cells of slightly less and more volume with the shape and atoms relaxed, at 0 K", "program": "dft", "known_error": "In our tests of r²SCAN on nine mostly stiff crystals without moments, the gap's dE/d ln V was on average 1.0 eV from the measured one and its dE/dP 7 meV per GPa, though a soft crystal's error per GPa can be many times that."}, "notes": ["The remaining notes are on the crystal's structure and ground state.", "The gap in r²SCAN+rVV10 is typically 20 to 30% too narrow, by our tests."], "caution": "The crystal's structure or ground state is in some doubt; see the notes after the results.", "structure": {"cell": {"a": 4.144, "c": 5.858}, "sites": [["Sr", "1a", 0, 0, 0], ["Ca", "1d", 0.5, 0.5, 0.5], ["S", "1b", 0, 0, 0.5], ["S", "1c", 0.5, 0.5, 0]], "relaxed_in": "r²SCAN+rVV10", "starting_structure": "a calculated one from the Materials Project"}, "values": {"gap_slope_with_pressure_meV_per_GPa": -37.6, "gap_slope_with_log_volume_eV": 2.19, "least_direct_gap_slope_with_log_volume_eV": 2.19, "hydrostatic_bulk_modulus_GPa": 58.2}, "ground_state": {"method": "r²SCAN+rVV10", "program": "dft", "energy_above_hull_meV_per_atom": 32, "band_gap_eV": 2.78, "magnetic_order": "none"}, "notes_on_the_results": {"notes": ["With 2% less and more volume (steps of 0.02 in ln V), and the shape and atoms relaxed, the pressure changes by +1.21 and −1.12 GPa, which is a bulk modulus of 58.2 GPa. Each 1% of volume changes a by 0.33% and c by 0.33%.", "The r²SCAN+rVV10 gap changes by −45 meV when squeezed and by +42 meV when stretched, so dE/d ln V is 2.19 eV and dE/dP is −37.6 meV per GPa.", "The gap stays direct, so the least direct gap has nearly the same slope.", "The remaining notes are on the crystal's structure and ground state.", "Another structure of this formula, one from Alexandria in space group R-3m, lies 20 meV per atom below the crystal."]}, "run_times": {"this_property": ["r²SCAN+rVV10 relaxation in a fixed cell, 5 runs (4 atoms, 392 k-points, 1 step): 4 to 6 s each on 4 vCPUs (AMD EPYC), summing to 25 s.", "r²SCAN+rVV10 single point with band energies, 3 runs (4 atoms, 96 k-points, bands at 64 k-points): 5 s each on 4 vCPUs (AMD EPYC), summing to 15 s.", "Together these used 2.7 vCPU-minutes."]}}